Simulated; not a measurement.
{"formula": "CrSO4·3H2O", "space_group": "Cc", "property": "lattice thermal conductivity", "of": {"temperature_K": 600}, "method": {"name": "the phonons' Boltzmann equation with three-phonon, four-phonon and isotope scattering but none by spins, and wave-like tunnelling between branches, on forces from r²SCAN+U", "program": "The DFT code, phono3py 4.13 and FourPhonon 1.3, with our own scripts for the force constants", "known_error": "In our tests near 300 K, some in PBEsol, crystals that were too anharmonic for this method or had imaginary modes came out at 0.3 to 4 times the measured value."}, "notes": ["The crystal is taken as perfectly ordered, and any mixing of its elements on one kind of site, as in a solid solution, would usually lower the conductivity, and greatly if their masses differ widely.", "The forces are those of the antiferromagnetic state that was calculated, at 0 K. Heat that the spins carry is left out, and so is their scattering of phonons. That scattering would lower the lattice's part, above all where the spins are disordered. In our test at 300 K, MnF₂, MnO and MnTe, and NiO and Fe₂O₃ with a U, came out at 0.7 to 1.4 times their measured conductivities, but Cr₂O₃ at 3.4 times.", "An element's sites are numbered in the order in which the structure lists them.", "Wavevectors q are in the reciprocal axes of the conventional cell. After ≡ comes the shortest equivalent one.", "The remaining notes are on the crystal's structure and ground state.", "In our tests on oxides, the gap in r²SCAN with a U missed measured ones by 0.5 eV on average, and was about as often too wide as too narrow.", "r²SCAN+U can choose the wrong magnetic order, or give one to a crystal that really has none."], "caution": "Some of these results are doubtful; see the notes after them.", "values": {"conductivity_W_per_m_K": null}, "structure": {"cell": {"a": 5.629, "b": 13.27, "c": 7.485, "beta": 95.21}, "sites": [["Cr", "4a", 0, 0.134, 0], ["H", "4a", 0.0501, 0.3348, 0.5351], ["H", "4a", 0.0862, 0.105, 0.3567], ["H", "4a", 0.1855, 0.3092, 0.7252], ["H", "4a", 0.2341, 0.1977, 0.2927], ["H", "4a", 0.3654, 0.0811, 0.7925], ["H", "4a", 0.3894, 0.0252, 0.9795], ["S", "4a", 0.2386, 0.3832, 0.0808], ["O", "4a", 0.021, 0.4406, 0.1118], ["O", "4a", 0.1684, 0.1321, 0.2563], ["O", "4a", 0.1829, 0.3006, 0.9518], ["O", "4a", 0.1996, 0.309, 0.5949], ["O", "4a", 0.3207, 0.0859, 0.9166], ["O", "4a", 0.3313, 0.3351, 0.2544], ["O", "4a", 0.4207, 0.4507, 0.0158]], "relaxed_in": "r²SCAN+U (U = 1 eV on Cr)", "starting_structure": "a calculated one from the Materials Project"}, "ground_state": {"method": "r²SCAN+U", "program": "dft", "energy_above_hull_meV_per_atom": 62, "magnetic_order": "antiferromagnetic"}, "notes_on_the_results": {"notes": ["The conductivity isn't settled, since at 600 K the calculated widths of its phonons are on average 42.1% of their frequencies, counting none as over 100%, and we trust this perturbation theory only up to 8%. Without four-phonon scattering, whose calculated rates are unsure once they are so high, the mean width would be 8.4%. The fitted force constants give no imaginary phonon.", "The solution itself came to 1.95 W/(m K), as a mean over directions. That and the figures below may be far off, and count as no values. In our tests, crystals that were too anharmonic mostly came out at 0.4 to 0.9 times their measured conductivities, but CuI at 4 times. The force constants were fitted to the forces in 70 randomly displaced supercells, with Born charges found by perturbation theory with PBEsol+U, on the crystal as relaxed in that, with a U of 2.8 eV on Cr.", "By direction, the solution came to 1.72 W/(m K) along a, 1.83 along b and 2.32 along c.", "The heat capacity is 3.19 MJ/(m³ K). In displacements as large as classical thermal motion's, the cubic forces are 23% of the harmonic ones. The strongest bonds set that figure, which says little of a loosely held atom. Over all the modes, most of which carry little heat, the phonons' widths are on average 42.1% of their frequencies, and would be 8.4% without four-phonon scattering. Four-phonon collisions make 43% of the scattering of those that carry the heat.", "Half of the heat is carried by phonons below 44 cm⁻¹, and nine tenths below 200, in a spectrum that reaches 3602 and whose widest gap runs from 1670 to 3145. Half is carried by free paths of over 3.1 nm, in modes that hold 0.31% of the heat capacity. Half is carried by phonons that are faster than 2.6 km/s, and half by those that live longer than 1.1 ps. These medians follow whichever modes still carry the heat, so more scattering can raise them.", "By frequency, in steps of 50 cm⁻¹ from zero, the shares of the heat are 55, 27, 6, 3, 3, 2, 0 and 0%, with 5% above 400. By branch, counted from the lowest at each wavevector, the first 6 carry 23, 27, 26, 2, 1 and 1%, and the other 84 together 19%.", "These are the 8 modes with the largest shares of the heat on this mesh of 210 wavevectors, each with its number of equivalent wavevectors, its frequency, speed and lifetime, and their joint share: branch 3 at q = (1/7, 0, 0), ×2, 39 cm⁻¹, 4.4 km/s, 3.3 ps, 8.7%; branch 3 at q = (1/7, 1/3, 0), ×4, 55 cm⁻¹, 4.0 km/s, 1.3 ps, 4.9%; branch 3 at q = (0, 0, 1/5), ×2, 56 cm⁻¹, 4.6 km/s, 1.2 ps, 3.8%; branch 1 at q = (1/7, 0, 0), ×2, 24 cm⁻¹, 2.7 km/s, 3.6 ps, 3.7%; branch 3 at q = (0, 1/3, 0), ×2, 40 cm⁻¹, 4.5 km/s, 1.2 ps, 3.4%; branch 2 at q = (1/7, 1/3, 0), ×4, 31 cm⁻¹, 2.8 km/s, 1.7 ps, 3.1%; branch 1 at q = (0, 0, 1/5), ×2, 17 cm⁻¹, 2.1 km/s, 4.8 ps, 3.1%; branch 1 at q = (0, 1/3, 0), ×2, 17 cm⁻¹, 1.9 km/s, 6.0 ps, 3.0%. The modes nearest Γ also stand for the longer waves that the mesh misses, so their shares, and those of the lowest frequencies, depend on the mesh. The four-phonon rates are sampled at random, so the lifetime and share of a mode that is scattered mostly that way can be far off.", "It would be 13% higher without four-phonon scattering, the same with one isotope of each element, and the same by relaxation times, which treat every collision as resisting the flow. Tunnelling between modes gives 90% of it, or 1.8 W/(m K), which is left out of the shares of the heat above. Our own correction for the longest sound waves, which phono3py's mesh samples poorly, gives 2% of the conductivity. In grains of 100 nm, whose walls scatter every phonon, it is 1.94 W/(m K), or 99% as much. That includes 1.8 W/(m K) of tunnelling, which was calculated again with the walls' scattering added to the modes' widths. Of the heat in those grains, tunnelling aside, half is carried below 46 cm⁻¹ and nine tenths below 206, and the lowest three branches carry 75%. With tunnelling, the conductivity within such a grain is 1.71 W/(m K) along a, 1.82 along b and 2.31 along c. Tunnelling isn't calculated again for the mean values without four-phonon scattering and with one isotope of each element, but is held at 1.8 W/(m K).", "By the fitted force constants, the lowest optical mode at Γ is 66 cm⁻¹, with 79% of its kinetic energy on O (39% on O1 and 22% on O3) and 11% on S; and the lowest mode of the waves that double the cell, at the zone-boundary point q = (1, 0, 0) ≡ (0, 1, 0), is 44 cm⁻¹, moving the atoms mostly along c, with 59% of its kinetic energy on O (12% on O1 and 10% on O5), 23% on Cr and 15% on S. A mode can be low because its atoms are heavy, so these shares needn't show which atom is held most loosely.", "At 600 K its phonons are strongly damped. Heat then also shifts their frequencies, which is left out, and can change the value by a third or more. The widths and the four-phonon share may be too high, and the conductivity too low, since the crystal has stiff bonds, with phonons up to 3602 cm⁻¹, and where such bonds swing, as in a molecular ion, this method can overstate four-phonon scattering. Hydrogen's zero-point motion is large, and its effect on the force constants is left out. In our test, r²SCAN gave LiH 1.5 times its measured conductivity, and NaH 3 times a pressed pellet's.", "A separate calculation of its harmonic spectrum, by frozen waves, found no imaginary mode at its own wavevectors."]}, "run_times": {"this_property": ["Drawing of randomly displaced supercells: 12 s on 4 vCPUs (AMD EPYC).", "r²SCAN+U single point, 74 runs (spin-polarised): from 19 s (180 atoms, 2 k-points) to 3.5 min (240 atoms, 4 k-points) on 16 vCPUs, summing to 73 min.", "PBEsol+U single point, 2 runs (60 atoms, 16 k-points, spin-polarised): 11 to 31 s each on 16 vCPUs.", "PBEsol+U search for the lowest filling of the orbitals (60 atoms, 6 k-points, spin-polarised, light settings): 37 s on 4 vCPUs (Intel Xeon).", "PBEsol+U relaxation, 3 runs (60 atoms, spin-polarised): from 31 s (80 k-points, 2 steps) to 2.2 min (16 k-points, 4 steps) on 16 vCPUs, summing to 3.3 min.", "PBEsol+U single point with band energies, 2 runs (60 atoms, 80 k-points, spin-polarised): 41 s (bands at 31 k-points) and 56 s (bands at 57 k-points) on 16 vCPUs (AMD EPYC).", "PBEsol+U DFPT permittivity and Born charges with their ground state (60 atoms, 24 k-points, further k-points of its own for the field's response, spin-polarised): 48 s on 16 vCPUs (AMD EPYC).", "phono3py and FourPhonon, phonon Boltzmann transport with three-phonon scattering and randomly sampled four-phonon processes, after a fit of force constants to given forces (30 atoms, 210 three-phonon q-points): 28 min on 32 vCPUs (AMD EPYC).", "Together these used 36 vCPU-hours."]}}